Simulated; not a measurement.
{"formula": "Ta3NbC4", "space_group": "Cmmm", "property": "Bader charges", "method": {"name": "r²SCAN, with Bader's analysis of the density", "program": "our DFT code", "known_error": "In our tests on over 100 crystals, our DFT code's and VASP's mean charges of an element differed by 0.01 e in the median, and by about 0.3 e at most, in perchlorates, where our DFT code's match a calculation with all the electrons."}, "notes": ["A Bader charge is not an oxidation state: in a salt it's usually smaller, and in an alloy it also counts how the atoms share the space.", "Our own script averages the atoms' charges, and gives any maximum of the density on a bond between two like atoms of a non-metal or metalloid to those atoms.", "Electrons between the atoms, as in an electride, count as an atom's unless the density has a maximum there.", "The values leave out spin–orbit coupling."], "structure": {"cell": {"a": 6.315, "b": 8.939, "c": 3.159}, "sites": [["Ta", "2a", 0, 0, 0], ["Ta", "4f", 0.25, 0.25, 0.5], ["Nb", "2b", 0.5, 0, 0], ["C", "4h", 0.2469, 0, 0.5], ["C", "4i", 0, 0.2483, 0]], "relaxed_in": "r²SCAN", "starting_structure": "a calculated one from the Alexandria database"}, "values": {"mean_charges_e": {"Ta": 2.02, "Nb": 1.81, "C": -1.97}, "mean_basin_volumes_Å3": {"Ta": 10.7, "Nb": 10.8, "C": 11.6}}, "ground_state": {"method": "r²SCAN", "program": "our DFT code", "energy_above_hull_meV_per_atom": 9, "magnetic_order": "none"}, "run_times": {"this_property": ["Our DFT code, r²SCAN single point with Bader charges (8 atoms, 960 k-points): 24 s on 4 vCPUs (AMD EPYC)."]}}